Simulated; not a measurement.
{"formula": "BaAuZn2", "space_group": "Cmcm", "property": "Mössbauer parameters", "of": {"nucleus": "197Au"}, "method": {"name": "r²SCAN", "program": "dft", "known_error": "Those of linear gold(I) were 11 to 38% too small, and those of square-planar gold(III) up to 1.9 mm/s off, most of all where the measured one is near zero."}, "notes": ["Spin–orbit coupling is left out, which can move the gradients at and beside Au. In our tests it moved some heavy elements' by next to nothing, and Bi's in Bi₂Se₃ by over half.", "The line was fitted to shifts from −1.47 to +2.45 mm/s, so one outside that range may be further off."], "structure": {"cell": {"a": 4.3, "b": 11.826, "c": 7.769}, "sites": [["Ba", "4c", 0, 0.0463, 0.25], ["Au", "4c", 0, 0.7735, 0.25], ["Zn", "8f", 0, 0.3191, 0.0614]], "relaxed_in": "r²SCAN", "starting_structure": "a calculated one from the Alexandria database"}, "values": {"sites": {"Au": {"isomer_shift_mm_per_s": null, "quadrupole_splitting_mm_per_s": 3.0, "Vzz_1e21_V_per_m2": 27.7, "asymmetry": 0.37, "Vzz_axis": "along b"}}}, "ground_state": {"method": "r²SCAN", "program": "dft", "energy_above_hull_meV_per_atom": 58, "magnetic_order": "none"}, "notes_on_the_results": {"notes": ["The parameters are for atoms at rest. Velocities are for the γ ray of 77.3 keV. The splitting has the sign of eQVzz, for the ground level's tabulated quadrupole moment Q of +547 mb (Stone, IAEA, INDC(NDS)-0833, 2021).", "At Au the isomer shift comes out as +5.15 mm/s.", "By Löwdin's projections in the DFT code, Au's d orbitals hold 9.74 electrons, and dxy + dx²−y² − (dxz + dyz)/2 − dz² is 0.00, with z along the axis of Vzz. These counts move charge from anions to cations, so they compare only between sites with like neighbours, and to about 0.03 electron. A positive imbalance makes Vzz more positive, but uneven p orbitals, which aren't counted, often outweigh it.", "The isomer shift is against a source in Pt, from the density at the nucleus by a straight line that is fitted to the measured shifts of 12 sites. It misses those by nearly a fifth of their range, so the shift isn't given as a value."]}, "run_times": {"this_property": ["r²SCAN single point with electric field gradients (8 atoms, 2,100 k-points): 1.8 min on 4 vCPUs (Intel Xeon).", "r²SCAN single point with electric field gradients on a coarser k-mesh as a check (8 atoms, 960 k-points): 47 s on 4 vCPUs (Intel Xeon).", "r²SCAN single point (8 atoms, 540 k-points): 42 s on 4 vCPUs (Intel Xeon).", "Together these used 13 vCPU-minutes."]}}